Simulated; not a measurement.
{"formula": "Fe3Pd5", "space_group": "P4/mmm", "property": "magnetic moments under pressure", "method": {"name": "r²SCAN, from cells of slightly less and more volume with the shape and atoms relaxed, at 0 K", "program": "dft", "known_error": "In our tests of r²SCAN on three strongly magnetic metals, the net moment's fall with pressure was within 12% of the measured one in two of them, but three times too small in YFe₂, and in 29 crystals whose d ln m/d ln V was 1 or more, another meta-GGA found no magnetic order in half, and typically differed by a factor of two in the rest."}, "notes": ["The remaining notes are on the crystal's structure and ground state.", "r²SCAN puts the magnetic metals Cr, Fe and Co too low in energy beside many of their compounds, so one that has been made can seem unstable, most of all where that element is among its competing phases.", "r²SCAN can give a metal moments that are too large, or that the real one lacks, and can choose the wrong order."], "structure": {"cell": {"a": 2.732, "c": 15.044}, "sites": [["Fe", "1a", 0, 0, 0], ["Fe", "2h", 0.5, 0.5, 0.377], ["Pd", "1b", 0, 0, 0.5], ["Pd", "2g", 0, 0, 0.2574], ["Pd", "2h", 0.5, 0.5, 0.1193]], "relaxed_in": "r²SCAN", "starting_structure": "a calculated one from the Alexandria database"}, "values": {"log_moment_slope_with_log_volume": 0.29, "hydrostatic_bulk_modulus_GPa": 176}, "ground_state": {"method": "r²SCAN", "program": "dft", "energy_above_hull_meV_per_atom": 3, "magnetic_order": "ferromagnetic"}, "notes_on_the_results": {"notes": ["With 2% less and more volume (steps of 0.02 in ln V), and the shape and atoms relaxed, in the same magnetic order, the pressure changes by +3.71 and −3.35 GPa, which is a bulk modulus of 176 GPa. Each 1% of volume changes a by 0.35% and c by 0.30%.", "The integral of the spin density's size, which is 1.54 μB per atom, changes by −0.60% when squeezed and by +0.55% when stretched, so d ln m/d ln V is 0.29. The net moment changes by −0.070 and +0.061 μB per formula unit."]}, "run_times": {"this_property": ["r²SCAN relaxation in a fixed cell, 7 runs (8 atoms, 784 k-points, spin-polarised): from 11 s to 21 s (both of those: 3 steps) on 16 vCPUs (AMD EPYC), summing to 1.9 min."]}}